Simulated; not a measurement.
{"formula": "YSc2Sn", "space_group": "Cmcm", "property": "relaxed structure and formation energy", "method": {"name": "r²SCAN", "program": "dft", "known_error": "On alloys and other crystals with few anions or none in our tests, it missed measured formation enthalpies by 0.05 eV per atom and volumes by 1.5% on average. Its competing phases and elements may have used one too. Put on one zero, their energies agreed within 0.13 meV per atom in nine of ten, but about one magnetic run in fifty ended in another state."}, "notes": ["A learned potential took the relaxation's first steps, and DFT finished it. No distortion of lower symmetry was looked for, except any that an order of spins or orbitals brings, so the crystal may be unstable against one.", "The values with spin–orbit coupling rest on a further run, with no atom moved and the spins started along c. All the others leave it out.", "The hull is built from a list of measured and predicted phases of these elements, in the same method. Most of those were relaxed by a learned potential and then loosely by DFT, which in a few left the potential's cell as it was.", "In our tests the cohesive energies of 22 transition metals missed by 0.4 eV per atom on average, and a compound carries its elements' errors in proportion.", "The states at the Fermi level are averaged over about 0.1 eV.", "A label such as Sc1 counts that element's sites, in the structure's order.", "Our list of phases has no other structure of this formula, so none was compared.", "r²SCAN puts grey tin, the reference for Sn, about 0.1 eV per atom too far below white tin, the metal (against the real difference in Mehl et al., arXiv:2010.07168). So a metal's formation energy can be about 0.1 eV too high for each Sn atom, as our fit to measured intermetallics also finds, with a wide scatter. That changes its energy above the hull only where elemental Sn is a competing phase.", "r²SCAN can give a metal moments that are too large, or that the real one lacks, and can choose the wrong order."], "structure": {"cell": {"a": 4.401, "b": 21.272, "c": 4.495}, "sites": [["Y", "4c", 0, 0.1898, 0.25], ["Sc", "4c", 0, 0.56, 0.25], ["Sc", "4c", 0, 0.945, 0.25], ["Sn", "4c", 0, 0.3401, 0.25]], "relaxed_in": "r²SCAN", "before_relaxation": {"source": "a calculated one from the Alexandria database", "space_group": "Cmcm", "cell": {"a": 4.394, "b": 21.306, "c": 4.478}, "sites": [["Y", "4c", 0, 0.1903, 0.25], ["Sc", "4c", 0, 0.5606, 0.25], ["Sc", "4c", 0, 0.9449, 0.25], ["Sn", "4c", 0, 0.3401, 0.25]]}}, "values": {"formation_energy_eV_per_atom": -0.548, "energy_above_hull_meV_per_atom": 23, "cohesive_energy_eV_per_atom": 4.41, "band_gap_eV": 0.0, "states_at_fermi_level_per_eV_per_atom": 0.65, "unenhanced_sommerfeld_coefficient_mJ_per_K2_per_mol_of_atoms": 1.52, "density_g_per_cm3": 4.7, "volume_Å3_per_atom": 26.3, "magnetic_order": "antiferromagnetic", "kind_of_order_is_decided_in_this_method": true, "net_moment_μB_per_formula_unit": 0.0, "formation_energy_with_spin_orbit_eV_per_atom": -0.55, "band_gap_with_spin_orbit_eV": 0.0, "states_at_fermi_level_with_spin_orbit_per_eV_per_atom": 0.64, "dimensions_of_bonding": 3, "is_polar": false, "nearest_neighbours_Å": {"Sc–Sn": 3.09, "Y–Sn": 3.2}, "neighbours": {"Y": "5 Sn (1 at 3.20 and 4 at 3.21 Å) and 4 Sc (2 at 3.53 and 2 at 3.64 Å)", "Sc1": "2 Sn at 3.09 Å, 8 Sc (4 at 3.15, 2 at 3.29 and 2 at 3.40 Å) and 2 Y at 3.53 Å", "Sc2": "2 Sn at 3.13 Å, 8 Sc (4 at 3.15, 2 at 3.25 and 2 at 3.29 Å) and 2 Y at 3.64 Å", "Sn": "4 Sc (2 at 3.09 and 2 at 3.13 Å) and 5 Y (1 at 3.20 and 4 at 3.21 Å)"}, "lowest_mixture_of_other_formulas": [{"formula": "YScSn", "space_group": "I4/mmm", "share_of_atoms": 0.75, "formation_energy_eV_per_atom": -0.762, "structure_is_by_analogy": true}, {"formula": "Sc", "share_of_atoms": 0.25}], "energy_above_that_mixture_meV_per_atom": 23}, "notes_on_the_results": {"notes": ["The formation energy is relative to hcp Y (ferromagnetic in r²SCAN, unlike the real metal; the moments lower that metal by about 40 meV per Y atom), hcp Sc (ferromagnetic in r²SCAN, unlike the real metal; the moments lower that metal by about 40 meV per Sc atom) and grey Sn.", "The relaxed crystal is itself among the listed phases, one from Alexandria."]}, "run_times": {"relaxation_and_ground_state": ["The learned potential PET-MAD, first guess at the structure, which DFT may not use (8 atoms): 10 s on 4 vCPUs (Intel Xeon).", "r²SCAN single point, 10 runs (8 atoms): from 12 s (280 k-points, light settings) to 70 s (280 k-points, spin-polarised, light settings) on 4 vCPUs (AMD EPYC), summing to 6.4 min.", "r²SCAN single point, 13 runs (spin-polarised): from 21 s (8 atoms, 432 k-points) to 67 s (16 atoms, 120 k-points, light settings) on 16 vCPUs (AMD EPYC), summing to 7.1 min.", "r²SCAN relaxation, 2 runs (spin-polarised): 29 s (8 atoms, 243 k-points, 6 steps) and 46 s (16 atoms, 100 k-points, 5 steps) on 16 vCPUs (AMD EPYC).", "r²SCAN single point, 3 runs (16 atoms, spin-polarised, light settings): from 81 s (135 k-points) to 2.6 min (120 k-points) on 16 vCPUs (AMD EPYC), summing to 5.6 min.", "r²SCAN single point with band energies (16 atoms, 216 k-points, bands at 181 k-points, spin-polarised): 1.7 min on 16 vCPUs (AMD EPYC).", "r²SCAN single point with density of states (16 atoms, 48 k-points, 384-point k-mesh for the density of states, spin-polarised): 33 s on 16 vCPUs (AMD EPYC).", "r²SCAN+SOC single point with density of states (16 atoms, 48 k-points, 384-point k-mesh for the density of states): 11 min on 16 vCPUs (AMD EPYC).", "Together these used 7.7 vCPU-hours."]}}